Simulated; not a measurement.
{"formula": "Mg2SnSiN4", "space_group": "I-42m", "property": "lattice thermal conductivity", "of": {"temperature_K": 300}, "method": {"name": "the phonons' Boltzmann equation with three-phonon, four-phonon and isotope scattering, and wave-like tunnelling between branches, on forces from r²SCAN", "program": "The DFT code, phono3py 4.13 and FourPhonon 1.3, with our own scripts for the force constants", "known_error": "In our test of r²SCAN near 300 K on 44 crystals that are bonded in three dimensions, it lay typically 13% above single crystals' measured values and 50% above polycrystals', and one in ten was off by a factor of 2."}, "notes": ["Sn and Si are ordered here on sites with like surroundings, over which a real sample may mix them at random. The conductivity is the ordered model's. Scattering by disorder is left out, so the disordered alloy's may be several times lower, above all where it mixes unlike masses.", "The conductivity is a mean over directions, for the perfect lattice as it is at 0 K, whether or not that survives to this temperature.", "The force constants were fitted to the forces in 140 randomly displaced supercells, with Born charges found by perturbation theory with r²SCAN.", "The strongest bonds set the cubic forces' share, which says little of a loosely held atom.", "The carriers' medians are weighted by the heat that each mode carries, and that of the free path needn't be the product of the other two. These medians follow whichever modes still carry the heat, so more scattering can raise them.", "Branches are counted from the lowest at each wavevector.", "The phonons' mesh has 1,210 wavevectors, and a listed mode's share of the heat is that of all its equivalent wavevectors together. The modes nearest Γ also stand for the longer waves that the mesh misses, so their shares, and those of the lowest frequencies, depend on the mesh.", "The grains' walls are taken to scatter every phonon. The values by axis within one grain have the bulk crystal's tunnelling.", "Wavevectors q are in the reciprocal axes of the conventional cell.", "The values leave out spin–orbit coupling.", "The remaining notes are on the crystal's structure and ground state.", "The gap in r²SCAN is typically 20 to 30% too narrow, by our tests."], "values": {"conductivity_W_per_m_K": 49, "conductivity_by_axis_W_per_m_K": {"a": 53, "b": 53, "c": 42}, "isotopically_pure_conductivity_W_per_m_K": 55, "conductivity_in_100_nm_grains_W_per_m_K": 19, "conductivity_by_axis_within_one_100_nm_grain_W_per_m_K": {"a": 22, "b": 22, "c": 14}, "frequency_below_which_heat_is_carried_in_100_nm_grains_cm-1": {"50%": 139, "90%": 340}, "percent_of_heat_by_the_lowest_three_branches_in_100_nm_grains": 61, "lattice_thermal_diffusivity_mm2_per_s": 22, "isochoric_heat_capacity_MJ_per_m3_K": 2.29, "heat_carriers": {"median_free_path_nm": 210, "median_speed_km_per_s": 4.3, "median_lifetime_ps": 41, "percent_of_heat_capacity_that_carries_half_the_heat": 0.97}, "frequency_below_which_heat_is_carried_cm-1": {"50%": 82, "90%": 265}, "percent_of_heat_by_frequency_cm-1": {"0 to 50": 19, "50 to 100": 40, "100 to 150": 20, "150 to 200": 4, "200 to 250": 5, "250 to 300": 6, "300 to 350": 3, "over 350": 4}, "percent_of_heat_by_branch": {"1": 29, "2": 29, "3": 25, "4": 2, "5": 3, "6": 4, "7 to 24": 9}, "modes_that_carry_the_most_heat": [{"branch": 3, "at": "q = (1/11, 0, 0)", "equivalent_wavevectors": 4, "frequency_cm-1": 48, "speed_km_per_s": 7.1, "lifetime_ps": 200, "percent_of_heat": 5.2}, {"branch": 3, "at": "q = (1/11, 0, 1/5)", "equivalent_wavevectors": 8, "frequency_cm-1": 76, "speed_km_per_s": 7.2, "lifetime_ps": 74, "percent_of_heat": 3.5}, {"branch": 2, "at": "q = (1/11, 0, 0)", "equivalent_wavevectors": 4, "frequency_cm-1": 37, "speed_km_per_s": 5.4, "lifetime_ps": 220, "percent_of_heat": 3.3}, {"branch": 1, "at": "q = (1/11, 0, 0)", "equivalent_wavevectors": 4, "frequency_cm-1": 35, "speed_km_per_s": 5.1, "lifetime_ps": 240, "percent_of_heat": 3.2}, {"branch": 3, "at": "q = (0, 0, 1/5)", "equivalent_wavevectors": 2, "frequency_cm-1": 52, "speed_km_per_s": 7.2, "lifetime_ps": 210, "percent_of_heat": 2.9}, {"branch": 2, "at": "q = (1/11, 0, 1/5)", "equivalent_wavevectors": 8, "frequency_cm-1": 54, "speed_km_per_s": 5.4, "lifetime_ps": 110, "percent_of_heat": 2.9}, {"branch": 3, "at": "q = (1/11, 1/11, 0)", "equivalent_wavevectors": 4, "frequency_cm-1": 80, "speed_km_per_s": 8.1, "lifetime_ps": 93, "percent_of_heat": 2.7}, {"branch": 1, "at": "q = (1/11, 0, 1/5)", "equivalent_wavevectors": 8, "frequency_cm-1": 35, "speed_km_per_s": 3.6, "lifetime_ps": 170, "percent_of_heat": 2.0}], "heat_capacity_weighted_anharmonic_linewidth_percent_of_frequency": 0.35, "cubic_forces_at_classical_thermal_displacements_percent_of_harmonic": 13, "four_phonon_percent_of_heat_carrying_phonons_scattering": 2, "tunnelling_percent_of_conductivity": 0}, "structure": {"cell": {"a": 4.511, "c": 9.482}, "sites": [["Mg", "4d", 0, 0.5, 0.25], ["Sn", "2a", 0, 0, 0], ["Si", "2b", 0, 0, 0.5], ["N", "8i", 0.2196, 0.2196, 0.3866]], "relaxed_in": "r²SCAN", "starting_structure": "a calculated one from the Alexandria database"}, "ground_state": {"method": "r²SCAN", "program": "dft", "energy_above_hull_meV_per_atom": 74, "magnetic_order": "none"}, "notes_on_the_results": {"notes": ["The conductivity would be 2% higher without four-phonon scattering, and 1% lower in the relaxation-time approximation.", "Our own correction for the longest sound waves, which phono3py's mesh samples poorly, gives 14% of the conductivity.", "By the fitted force constants, the lowest optical mode at Γ is 212 cm⁻¹, moving the atoms mostly perpendicular to c, with 43% of its kinetic energy on Mg, 38% on Sn and 19% on N; and the lowest mode of the waves that double the cell, at q = (1/2, 1/2, 0), is 113 cm⁻¹, moving the atoms mostly perpendicular to c, with 80% of its kinetic energy on Sn and 12% on N.", "A separate calculation of its harmonic spectrum, by frozen waves, found no imaginary mode at its own wavevectors."]}, "run_times": {"this_property": ["Drawing of randomly displaced supercells: 2 s on 4 vCPUs (Intel Xeon).", "r²SCAN single point, 134 runs: from 9 s (24 atoms, 16 k-points) to 22 s (40 atoms, 12 k-points) on 4 vCPUs (AMD EPYC), summing to 33 min.", "r²SCAN single point, 10 runs: from 8 s (24 atoms, 48 k-points) to 17 s (40 atoms, 36 k-points) on 16 vCPUs (AMD EPYC), summing to 1.8 min.", "r²SCAN DFPT permittivity and Born charges with their ground state (8 atoms, 147 k-points, further k-points of its own for the field's response): 7 s on 16 vCPUs (AMD EPYC).", "phono3py and FourPhonon, phonon Boltzmann transport with three-phonon scattering and randomly sampled four-phonon processes, after a fit of force constants to given forces (8 atoms, 1,210 three-phonon q-points): 5.3 min on 16 vCPUs (Intel Xeon).", "Together these used 4.1 vCPU-hours."]}}